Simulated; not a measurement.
{"formula": "ScPS4", "space_group": "P2_1/c", "property": "relaxed structure and formation energy", "method": {"name": "r²SCAN+rVV10", "program": "dft", "known_error": "On layered crystals in our tests, it missed measured formation enthalpies by 0.08 eV per atom and volumes by 1.9% on average. Its competing phases and elements may have used one too. Put on one zero, their energies agreed within 0.13 meV per atom in nine of ten, but about one magnetic run in fifty ended in another state."}, "notes": ["A learned potential took the relaxation's first steps, and DFT finished it. No distortion of lower symmetry was looked for, except any that an order of spins or orbitals brings, so the crystal may be unstable against one.", "The hull is built from a list of measured and predicted phases of these elements, in the same method. Most of those were relaxed by a learned potential and then loosely by DFT, which in a few left the potential's cell as it was.", "In our tests the cohesive energies of 22 transition metals missed by 0.4 eV per atom on average, and a compound carries its elements' errors in proportion.", "A label such as S1 counts that element's sites, in the structure's order.", "The gap in r²SCAN+rVV10 is typically 20 to 30% too narrow, by our tests."], "values": {"formation_energy_eV_per_atom": -1.092, "energy_above_hull_meV_per_atom": 0, "cohesive_energy_eV_per_atom": 4.44, "band_gap_eV": 2.02, "gap_is_direct": true, "least_direct_gap_eV": 2.02, "density_g_per_cm3": 2.59, "volume_Å3_per_atom": 21.83, "magnetic_order": "none", "dimensions_of_bonding": 2, "is_polar": false, "nearest_neighbours_Å": {"P–S": 2.0, "Sc–S": 2.56}, "neighbours": {"Sc": "7 S at 2.56 to 2.78 Å", "P": "4 S (1 at 2.00, 1 at 2.05 and 2 at 2.06 Å)", "S1": "1 P at 2.06 Å and 2 Sc at 2.68 and 2.78 Å", "S2": "1 P at 2.06 Å and 2 Sc at 2.67 and 2.71 Å", "S3": "1 P at 2.05 Å and 2 Sc at 2.70 and 2.72 Å", "S4": "1 P at 2.00 Å and 1 Sc at 2.56 Å (P–S–Sc 89°)"}, "lowest_mixture_of_other_formulas": [{"formula": "P4S10", "space_group": "P-1", "share_of_atoms": 0.583, "formation_energy_eV_per_atom": -0.209, "structure_is_from": "the Materials Project"}, {"formula": "Sc2S3", "space_group": "Fddd", "share_of_atoms": 0.417, "formation_energy_eV_per_atom": -2.215, "structure_is_from": "the Materials Project"}], "energy_above_that_mixture_meV_per_atom": -47}, "structure": {"cell": {"a": 7.952, "b": 6.361, "c": 12.188, "beta": 121.79}, "sites": [["Sc", "4e", 0.0598, 0.1735, 0.1663], ["P", "4e", 0.1939, 0.2275, 0.4645], ["S", "4e", 0.0953, 0.7259, 0.5876], ["S", "4e", 0.2281, 0.5442, 0.8862], ["S", "4e", 0.2504, 0.0518, 0.8658], ["S", "4e", 0.3673, 0.2425, 0.657]], "relaxed_in": "r²SCAN+rVV10", "before_relaxation": {"source": "a calculated one from the Open Quantum Materials Database", "space_group": "P2_1/c", "cell": {"a": 8.196, "b": 6.396, "c": 12.242, "beta": 121.12}, "sites": [["Sc", "4e", 0.0572, 0.1737, 0.1658], ["P", "4e", 0.1883, 0.2289, 0.463], ["S", "4e", 0.0916, 0.7248, 0.5867], ["S", "4e", 0.2221, 0.5429, 0.8848], ["S", "4e", 0.2422, 0.051, 0.863], ["S", "4e", 0.3559, 0.2459, 0.654]]}}, "notes_on_the_results": {"notes": ["Through its 7 S, Sc shares edges with 3 Sc and 3 P, and a corner with 1 P. Through its 4 S, P shares edges with 3 Sc, and a corner with 1 Sc.", "The strongest bonds, judged by their lengths, form layers, and the shortest contact between those is S–S at 3.63 Å.", "The formation energy is relative to hcp Sc (ferromagnetic in r²SCAN+rVV10, unlike the real metal; the moments lower that metal by about 40 meV per Sc atom), black P (measured enthalpies usually start from red P or else from white P, which lies higher) and orthorhombic S₈.", "Another structure of this formula, one from the Materials Project in space group P-1, lies 2 meV per atom below the crystal, which counts as a tie, and has nearly the same volume.", "No moments survive from a start with parallel spins.", "The band gap is direct, at Γ."]}, "run_times": {"relaxation_and_ground_state": ["The learned potential PET-MAD, first guess at the structure, which DFT may not use (24 atoms): 14 s on 4 vCPUs (AMD EPYC).", "r²SCAN+rVV10 single point (24 atoms, 18 k-points, spin-polarised): 11 s on 16 vCPUs (AMD EPYC).", "r²SCAN+rVV10 relaxation, 2 runs (24 atoms): 13 s (72 k-points, 2 steps) and 17 s (18 k-points, 8 steps) on 16 vCPUs (AMD EPYC).", "r²SCAN+rVV10 single point with band energies, 2 runs (24 atoms, 18 k-points): 7 s (bands at 21 k-points) and 14 s (bands at 53 k-points) on 16 vCPUs (AMD EPYC).", "Together these used 17 vCPU-minutes."]}}